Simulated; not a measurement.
{"formula": "Zr7Rh2Pt2", "space_group": "Imm2", "property": "optical response and colour of a metal", "method": {"name": "r²SCAN", "program": "dft", "known_error": "In our tests on 21 metals, its reflectance near 633 nm missed the measured one by 4 percentage points in the median, but by 19 to 28 in copper, TiN and AuAl₂, and in an earlier test by 38 in VN."}, "notes": ["The spectrum is that of independent particles, without local fields or spin–orbit coupling. The free electrons' damping isn't calculated, but taken as 0.1 eV. The transitions between bands are smeared by 0.1 eV, and their lifetimes, which would smooth peaks and dips, are left out.", "A reflectance is a flat surface's at normal incidence, and the colour is that of its mirror reflection in daylight. They and ε are means over polarisations. The film is free-standing and has that mean ε, and the sunlight is AM1.5G. The sphere is far smaller than the wavelength, and a value for a range is a mean over photon energy.", "The lowest plasmon is taken as the first energy at which ε₁ rises through zero with an ε₂ under 2, or under 5 if that zero is sharp. The strongest peak of energy loss can lie far higher. Over 8 eV ε₁ often grazes zero, so the plasmon can be many eV wide, and another zero could have counted. Its energy hasn't been tested against measurement."], "structure": {"cell": {"a": 3.443, "b": 14.273, "c": 9.228}, "sites": [["Zr", "2a", 0, 0, 0], ["Zr", "4d", 0, 0.1172, 0.3985], ["Zr", "4d", 0, 0.3125, 0.6206], ["Zr", "4d", 0, 0.3742, 0.257], ["Rh", "4d", 0, 0.2336, 0.9229], ["Pt", "2a", 0, 0, 0.6386], ["Pt", "2b", 0, 0.5, 0.7426]], "relaxed_in": "r²SCAN", "starting_structure": "a calculated one from the Alexandria database"}, "values": {"unscreened_plasma_energy_of_free_electrons_eV": 2.39, "least_unscreened_plasma_energy_over_polarisations_eV": 1.54, "polarisation_of_plasmon_and_onset": "along a", "lowest_plasmon_eV": 13.99, "interband_onset_eV": null, "reflectance_percent": {"450 nm": 51, "550 nm": 54, "633 nm": 58, "650 nm": 58}, "permittivity_at_633_nm": {"ε1": -3.0, "ε2": 22}, "interband_ε2": {"0.5 eV": 105, "0.75 eV": 62, "1 eV": 44, "1.25 eV": 38, "1.5 eV": 29, "2 eV": 21, "3 eV": 13, "5 eV": 11}, "plasmonic_quality_−ε1/ε2_at_633_nm": 0.14, "colour_CIELAB": {"L*": 79, "a*": 1, "b*": 4, "C*": 5}, "sunlight_absorbed_by_an_opaque_piece_percent": 40, "daylight_through_a_10_nm_film_percent": 24, "width_of_hyperbolic_range_eV": 0.0, "absorption_of_a_small_sphere_in_water_um2_per_um3": {"400 to 700 nm": 16, "700 to 1350 nm": 4.5}, "mean_interband_ε2_from_800_to_2500_nm": 51}, "ground_state": {"method": "r²SCAN", "program": "dft", "energy_above_hull_meV_per_atom": 77, "magnetic_order": "none"}, "notes_on_the_results": {"notes": ["The free electrons' plasma energy is 2.39 eV (3.5 along a, 1.5 along b and 1.7 along c). The plasmon is given for light polarised along a, where the crystal conducts best. That polarisation's ε₁ first rises through zero at 3.36 eV, but with an ε₂ of 12 that is too damped to count as a plasmon. The lowest zero that is sharp, or has little loss, is the plasmon at 13.99 eV.", "For light polarised along a, the ε₂ of the transitions between bands is already over 1 at 0.3 eV, the lowest energy that is looked at, so no onset is given. A clear window, in which it stays under 1 just above the plasmon, is looked for only where the plasmon lies under 5 eV.", "At 633 nm, by axis, ε is −6.9 + 23i along a, 0.39 + 19i along b and −2.6 + 23i along c. Depending on the polarisation, it reflects 62% along a, 53% along b and 58% along c, a contrast of 10 points by the unrounded values.", "The absorption of a small sphere of it in water has no strong, clear peak between 0.5 and 5 eV, but rises to 51 μm² per μm³ by 5 eV. The sphere's plasmon needs ε₁ near −3.5 and a small ε₂.", "From 2.56 eV to 3.36 eV, ε₁ is negative for one polarisation and positive for another, and that is the widest of several such stretches. But to count as hyperbolic it has to be larger in size than ε₂ in both, and no such range is 0.05 eV wide. Within that stretch it comes nearest at 3.12 eV, where ε is −1.9 + 12i along a, 2.0 + 13i along b and 0.09 + 12i along c."]}, "run_times": {"this_property": ["r²SCAN single point with independent-particle optics (11 atoms, 320 k-points, 160-point k-mesh for the optics, 199 bands, k·p interpolation between the k-points): 2.6 min on 4 vCPUs (AMD EPYC)."]}}